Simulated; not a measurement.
{"formula": "C6H13ClN2", "space_group": "Cmc2_1", "property": "band gap", "method": {"name": "HSE06, without phonons or spin–orbit coupling, but for the values that name the coupling", "program": "dft", "known_error": "In our tests on crystals of molecules or rare-gas atoms, HSE06's gap was 2 to 4.6 eV narrower than our G₀W₀'s and 3.8 narrower than one measured band gap, though 0.3 above one edge of absorption."}, "notes": ["HSE06's band edges were sought on its k-mesh, at points where the ground state's bands lie at or near their edges, and where its own levels pointed to a narrower gap. So a place that symmetry doesn't fix is usually taken from those bands, and is only rough.", "Coordinates of k are in the reciprocal axes of the conventional cell."], "structure": {"cell": {"a": 7.064, "b": 10.1, "c": 9.806}, "sites": [["C", "4a", 0, 0.0377, 0], ["C", "4a", 0, 0.1675, 0.0832], ["C", "8b", 0.1682, 0.1409, 0.8168], ["C", "8b", 0.174, 0.2724, 0.897], ["H", "4a", 0, 0.3716, 0.0341], ["H", "8b", 0.1265, 0.0189, 0.5252], ["H", "8b", 0.1267, 0.1765, 0.1456], ["H", "8b", 0.172, 0.3591, 0.8307], ["H", "8b", 0.1627, 0.1607, 0.7075], ["H", "8b", 0.205, 0.2242, 0.4659], ["H", "8b", 0.2053, 0.4172, 0.3387], ["N", "4a", 0, 0.0634, 0.8527], ["N", "4a", 0, 0.2793, 0.9837], ["Cl", "4a", 0, 0.4392, 0.5964]], "relaxed_in": "r²SCAN+rVV10", "starting_structure": "a measured one from the Crystallography Open Database"}, "values": {"band_gap_eV": 6.25, "gap_type": "direct", "valence_top_at": "near k = (0, 0.35, 0)", "conduction_bottom_at": "near k = (0, 0.35, 0)", "least_direct_gap_eV": 6.25, "band_gap_with_spin_orbit_eV": 6.25}, "ground_state": {"method": "r²SCAN+rVV10", "program": "dft", "energy_above_hull_meV_per_atom": 156, "band_gap_eV": 5.15, "magnetic_order": "none"}, "notes_on_the_results": {"notes": ["Spin–orbit coupling doesn't change the gap in r²SCAN on this structure, and so is taken not to change HSE06's.", "The remaining notes are on the crystal's structure and ground state.", "Its volume ends 8% smaller than in the measured structure from which it began. The calculation leaves out thermal and zero-point expansion."]}, "run_times": {"this_property": ["HSE06 single point with band energies (44 atoms, 18 k-points, bands at 6 k-points): 32 s on 16 vCPUs (Intel Xeon).", "r²SCAN single point (44 atoms, 32 k-points): 15 s on 4 vCPUs (Intel Xeon).", "r²SCAN single point (44 atoms, 108 k-points): 9 s on 16 vCPUs (AMD EPYC).", "r²SCAN single point with band energies, 2 runs (44 atoms, 32 k-points): 7 s (bands at 9 k-points) and 12 s (bands at 55 k-points) on 16 vCPUs (AMD EPYC).", "r²SCAN+SOC single point with band energies (44 atoms, 32 k-points, with a search for the band edges over many further k-points): 38 s on 16 vCPUs (AMD EPYC).", "Together these used 27 vCPU-minutes.", "Of these, the runs added for a study of the band edges with spin–orbit coupling (methods run: r²SCAN, r²SCAN+SOC) used 19 vCPU-minutes.", "A calculation may also rest on runs that weren't added for it."]}}